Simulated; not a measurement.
{"material": "amorphous SiO₂/largely crystalline HfO₂ with an oxide layer of 75% Nd and 25% Sm", "family": "dipole layers between amorphous silica and largely crystalline hafnia", "design": {"dopant": "Sm", "codopant": "Nd", "share": 75}, "added_cations_1e14_per_cm2": {"Nd": 5.44, "Sm": 1.81}, "method": "Learned potentials made this structure. NEP89 quenched the two films, and PET-MAD relaxed them, and then, with every mass set to 25 u, melted the middle of the stack at 5000 K, held it at 3200 K for 4.5 ps, cooled it to 1400 K in 9 ps and then to 100 K, and relaxed it. r²SCAN in our DFT code at 500 eV (PAW, Γ point, dipole correction) then relaxed it for up to 12 steps, towards 0.12 eV/Å. Atoms tagged 0 stayed where the potentials put them, and those tagged 2 moved as one body. The undoped stacks' and crystalline oxides' values were calculated beforehand in our DFT code, with the same PAW files. A threshold shift is the vacuum step of a blank, which is the same stack with a layer of HfO₂, less this stack's. The learned potential is poor for open 4f shells, so it melted La in place of Nd, and only the DFT relaxation tells the two apart. There Nd is trivalent, with its 4f electrons held in the core, so their levels are left out of the gap. The learned potential is poor for open 4f shells, so it melted Y in place of Sm, and only the DFT relaxation tells the two apart. There Sm is trivalent, with its 4f electrons held in the core, so their levels are left out of the gap.", "check_against_measurements": "This method missed its check: for six elements, differences between mean shifts were 0.32 V off, where 0.25 was allowed and predicting no change gives 0.44. That supports a large change's direction, and not its size. The other quantities are unchecked. No measured shift was compared for Nd. No measured shift was compared for Sm.", "limits": "There is no silicon channel, gate metal or fixed charge, and the layer was put at the interface by hand. The potentials have no explicit long-range electrostatics. PET-MAD's energies favour large dipoles more than r²SCAN's do, so it probably exaggerates differences between layers. The slab's free faces can set its gap. The melt's height is fixed by an assumed volume for each oxide, which the added thickness mostly repeats.", "note": "This is one small glass. Its step scatters from glass to glass by 0.6 to 1.2 V, depending on the layer, so only the mean of many is a prediction. A state's shares are as our DFT code divides it among the atoms, and another division would give other shares.", "caution": "Some of these results are doubtful; see the notes after them.", "zero_of_the_shifts": "The blank only adds HfO₂ to HfO₂, which should shift nothing, yet its vacuum step lies 0.26 ± 0.05 V from that of the stack with no layer, for an unknown cause. So the zero of these shifts is unsure by about that much, and those from the blank were mostly more negative than the measured ones.", "threshold_shift_of_all_cells_V": {"mean": -0.48, "standard_error": 0.07, "cells": 128, "mean_from_the_stack_with_no_layer": -0.215}, "r2SCAN": {"vacuum_step_hafnia_less_silica_eV": -1.184, "slab_gap_eV": 4.261, "highest_filled_state_shares": {"O": 0.94, "Si": 0.01, "Hf": 0.05, "Nd": 0.0, "Sm": 0.0}, "lowest_empty_state_shares": {"O": 0.42, "Si": 0.01, "Hf": 0.55, "Nd": 0.02, "Sm": 0.0}, "threshold_shift_V": -0.645, "largest_force_left_eV_per_angstrom": 1.352, "dopants": {"Nd": {"effective_coordination_number": 5.62, "oxygen_bond_angstrom": 2.385, "share_of_its_oxygens_on_Si": 0.63, "share_of_its_oxygens_on_Hf": 0.47}, "Sm": {"effective_coordination_number": 5.67, "oxygen_bond_angstrom": 2.315, "share_of_its_oxygens_on_Si": 0.4, "share_of_its_oxygens_on_Hf": 0.6}}, "Si_O_Si_bridges": 37, "oxygens_on_one_Si": 22, "O_O_bonds": 0}, "structure_from_the_learned_potentials": {"cell_angstrom": [10.5, 10.5, 29.0], "elements": "O O Si O O Si O O O O Si Si O Si O O Si Si Si O Si O O O Si Si O O O O Si Si O O O O Si O O O O O Si O Si Si O Si O O O O Si O O O O O O O O Si O Si Si Si O O Si O O O O O Hf O O O O O O Hf Hf Hf Hf O Hf Hf O O O O O O O Hf O Hf O O O O O O Hf O Hf Hf O O Hf O Hf O O O O O Hf Hf Hf O O Hf O O O Hf O O O Hf Hf O O Hf O O O O Hf Hf O O Nd O Nd O O O Nd Nd O Sm O Nd O O O Nd O O Sm O", "tags": "10011100110111100111001010010100011010000001010000110001011001111111010121122121211112211111222221211221122211222122111111112222111221221211222211111111111111111111", "positions_angstrom": [[0.834, 5.112, 11.672], [4.109, 6.675, 7.26], [1.584, 4.051, 7.783], [8.71, 8.786, 12.15], [6.642, 5.396, 11.243], [1.578, 3.855, 11.009], [2.352, 7.379, 5.506], [8.678, 5.124, 7.4], [4.032, 1.248, 10.325], [8.849, 3.672, 9.533], [1.629, 8.667, 6.227], [9.888, 2.334, 14.831], [6.524, 2.515, 19.596], [1.979, 9.008, 9.323], [9.686, 0.455, 11.103], [1.655, 8.47, 7.853], [7.398, 9.168, 8.316], [5.987, 0.57, 12.978], [8.332, 10.061, 11.28], [4.993, 1.892, 12.647], [3.836, 0.393, 6.085], [2.869, 3.189, 7.315], [5.967, 6.987, 13.276], [0.127, 3.354, 7.619], [6.134, 5.422, 12.845], [7.943, 5.652, 6.036], [7.91, 9.407, 5.216], [1.499, 8.139, 10.547], [6.96, 10.434, 7.396], [3.666, 9.23, 9.53], [5.672, 6.67, 7.68], [6.789, 10.482, 5.775], [5.194, 10.15, 5.535], [1.803, 0.166, 9.234], [7.268, 0.585, 12.011], [5.534, 3.272, 6.441], [5.366, 9.56, 19.006], [0.074, 8.82, 5.739], [6.182, 8.06, 8.375], [6.534, 6.389, 6.348], [7.602, 4.289, 5.164], [2.514, 9.981, 5.833], [3.943, 3.288, 6.085], [0.26, 2.163, 16.211], [9.007, 8.393, 5.942], [10.232, 8.402, 16.496], [3.984, 0.674, 7.69], [2.973, 6.073, 6.254], [8.116, 2.613, 7.067], [3.692, 1.853, 5.331], [1.506, 0.122, 12.352], [1.784, 4.084, 9.42], [9.042, 3.619, 7.914], [3.614, 4.779, 5.431], [7.008, 1.477, 5.131], [7.423, 4.808, 13.61], [8.846, 6.849, 5.389], [4.174, 5.921, 10.524], [0.527, 2.601, 11.422], [8.65, 8.45, 7.54], [5.913, 5.393, 8.648], [3.439, 0.352, 9.162], [10.122, 1.267, 13.609], [0.276, 1.13, 12.102], [4.329, 2.53, 11.271], [5.441, 5.043, 10.146], [10.202, 3.731, 14.087], [5.274, 3.443, 10.355], [7.038, 2.917, 5.9], [7.736, 9.662, 9.806], [1.665, 5.462, 7.005], [3.216, 1.174, 18.011], [0.377, 6.017, 23.863], [5.762, 0.341, 18.017], [10.302, 2.428, 18.388], [8.017, 7.759, 21.854], [5.297, 0.763, 22.049], [6.573, 5.601, 19.01], [8.062, 2.507, 23.809], [3.985, 9.615, 19.886], [0.372, 2.518, 23.868], [2.33, 7.676, 19.758], [10.266, 5.627, 18.325], [7.056, 1.277, 16.3], [2.457, 4.211, 19.713], [0.37, 9.52, 23.869], [6.77, 4.258, 23.436], [4.804, 6.183, 18.18], [9.661, 6.416, 13.541], [6.237, 0.566, 14.583], [4.998, 6.131, 16.193], [5.751, 2.692, 16.64], [8.017, 4.256, 21.851], [8.062, 9.504, 23.815], [5.296, 4.263, 22.046], [1.519, 7.769, 23.44], [0.047, 0.765, 22.052], [2.225, 0.702, 19.796], [2.767, 7.774, 21.853], [1.271, 5.966, 19.788], [9.118, 2.409, 20.202], [8.017, 0.755, 21.856], [5.296, 7.766, 22.048], [0.74, 7.51, 15.51], [7.718, 4.177, 19.781], [0.045, 7.768, 22.053], [4.181, 2.514, 22.335], [6.768, 7.759, 23.439], [3.822, 2.499, 20.223], [8.46, 1.173, 17.871], [1.517, 0.768, 23.443], [8.066, 6.003, 23.809], [9.433, 2.512, 22.338], [1.258, 2.551, 19.986], [5.62, 2.511, 23.863], [2.813, 9.52, 23.814], [3.064, 7.326, 17.908], [1.468, 9.383, 20.052], [4.833, 2.331, 18.449], [0.295, 5.486, 14.862], [1.813, 0.635, 16.516], [0.272, 9.878, 16.199], [0.793, 0.71, 18.343], [7.869, 0.755, 19.77], [2.768, 4.266, 21.85], [2.818, 6.018, 23.804], [2.815, 2.521, 23.812], [9.435, 6.012, 22.337], [8.343, 2.264, 15.27], [6.559, 9.697, 20.096], [3.86, 6.063, 20.154], [9.431, 9.515, 22.341], [6.766, 0.758, 23.44], [8.929, 4.033, 18.235], [5.624, 6.012, 23.86], [4.185, 6.015, 22.332], [9.115, 5.857, 20.082], [0.047, 4.263, 22.052], [5.685, 8.122, 18.329], [9.126, 9.722, 20.175], [1.522, 4.266, 23.438], [4.18, 9.515, 22.339], [5.62, 9.511, 23.867], [2.768, 0.772, 21.857], [3.976, 3.798, 15.08], [4.99, 9.847, 12.651], [4.202, 7.845, 11.65], [3.918, 4.191, 18.183], [1.06, 4.109, 18.07], [8.627, 8.34, 16.191], [7.564, 6.68, 15.084], [0.391, 8.174, 12.578], [4.784, 4.638, 13.169], [3.171, 10.466, 13.761], [9.554, 5.621, 16.368], [9.074, 4.367, 11.737], [2.988, 9.656, 15.786], [2.288, 5.353, 15.089], [10.335, 7.697, 18.021], [8.022, 7.883, 19.404], [2.951, 3.265, 11.681], [2.754, 8.197, 13.417], [3.031, 7.448, 15.588], [2.734, 1.74, 15.042]]}, "structure_after_r2SCAN": {"cell_angstrom": [10.5, 10.5, 29.0], "elements": "O O Si O O Si O O O O Si Si O Si O O Si Si Si O Si O O O Si Si O O O O Si Si O O O O Si O O O O O Si O Si Si O Si O O O O Si O O O O O O O O Si O Si Si Si O O Si O O O O O Hf O O O O O O Hf Hf Hf Hf O Hf Hf O O O O O O O Hf O Hf O O O O O O Hf O Hf Hf O O Hf O Hf O O O O O Hf Hf Hf O O Hf O O O Hf O O O Hf Hf O O Hf O O O O Hf Hf O O Nd O Nd O O O Nd Nd O Sm O Nd O O O Nd O O Sm O", "tags": "10011100110111100111001010010100011010000001010000110001011001111111010121122121211112211111222221211221122211222122111111112222111221221211222211111111111111111111", "positions_angstrom": [[0.799, 5.127, 11.696], [4.109, 6.675, 7.26], [1.584, 4.051, 7.783], [8.312, 9.077, 12.496], [6.587, 5.454, 11.19], [1.508, 3.913, 10.958], [2.352, 7.379, 5.506], [8.678, 5.124, 7.4], [3.872, 1.353, 10.276], [8.786, 3.664, 9.499], [1.629, 8.667, 6.227], [9.571, 2.55, 14.448], [6.214, 2.804, 19.132], [1.84, 9.115, 9.287], [9.803, 0.167, 11.068], [1.655, 8.47, 7.853], [7.398, 9.168, 8.316], [6.01, 0.659, 12.661], [8.241, 10.158, 11.277], [4.972, 1.964, 12.512], [3.836, 0.393, 6.085], [2.869, 3.189, 7.315], [5.708, 7.17, 13.038], [0.127, 3.354, 7.619], [6.064, 5.588, 12.797], [7.943, 5.652, 6.036], [7.91, 9.407, 5.216], [1.277, 8.286, 10.496], [6.96, 10.434, 7.396], [3.521, 9.321, 9.534], [5.672, 6.67, 7.68], [6.789, 10.482, 5.775], [5.194, 10.15, 5.535], [1.692, 0.26, 9.108], [7.303, 0.929, 11.725], [5.534, 3.272, 6.441], [5.054, 9.78, 18.596], [0.074, 8.82, 5.739], [6.182, 8.06, 8.375], [6.534, 6.389, 6.348], [7.602, 4.289, 5.164], [2.514, 9.981, 5.833], [3.943, 3.288, 6.085], [-0.072, 2.442, 15.816], [9.007, 8.393, 5.942], [10.063, 8.671, 16.137], [3.984, 0.674, 7.69], [2.973, 6.073, 6.254], [8.116, 2.613, 7.067], [3.692, 1.853, 5.331], [1.544, 0.404, 12.195], [1.8, 4.184, 9.394], [9.042, 3.619, 7.914], [3.614, 4.779, 5.431], [7.008, 1.477, 5.131], [7.469, 5.328, 13.521], [8.846, 6.849, 5.389], [4.114, 5.99, 10.47], [0.389, 2.67, 11.134], [8.65, 8.45, 7.54], [5.913, 5.393, 8.648], [3.331, 0.432, 9.12], [9.967, 1.417, 13.333], [0.23, 1.265, 11.905], [4.232, 2.632, 11.198], [5.373, 5.102, 10.124], [9.863, 3.93, 13.664], [5.179, 3.505, 10.268], [7.038, 2.917, 5.9], [7.767, 9.572, 9.831], [1.665, 5.462, 7.005], [2.931, 1.402, 17.589], [0.02, 6.272, 23.37], [5.521, 0.582, 17.656], [9.983, 2.67, 17.964], [7.66, 8.013, 21.362], [4.939, 1.018, 21.557], [6.268, 5.891, 18.609], [7.704, 2.761, 23.316], [3.66, 9.872, 19.432], [0.014, 2.772, 23.375], [1.852, 7.929, 19.271], [10.012, 5.85, 17.8], [6.783, 1.48, 15.922], [2.132, 4.451, 19.247], [0.012, 9.774, 23.377], [6.412, 4.512, 22.943], [4.491, 6.428, 17.824], [9.606, 6.76, 12.846], [6.156, 0.44, 14.269], [4.505, 6.241, 15.865], [5.43, 2.858, 16.184], [7.66, 4.51, 21.358], [7.704, 9.758, 23.322], [4.939, 4.517, 21.553], [1.162, 8.023, 22.948], [-0.311, 1.02, 21.559], [1.895, 0.95, 19.339], [2.41, 8.029, 21.361], [0.917, 6.143, 19.377], [8.77, 2.656, 19.723], [7.66, 1.009, 21.363], [4.939, 8.02, 21.555], [0.364, 7.856, 14.878], [7.434, 4.457, 19.284], [-0.313, 8.022, 21.561], [3.824, 2.768, 21.842], [6.41, 8.013, 22.946], [3.492, 2.748, 19.763], [8.163, 1.439, 17.419], [1.16, 1.022, 22.951], [7.709, 6.257, 23.316], [9.075, 2.767, 21.845], [0.919, 2.799, 19.548], [5.263, 2.766, 23.37], [2.455, 9.774, 23.321], [2.805, 7.647, 17.554], [1.11, 9.673, 19.652], [4.531, 2.572, 18.026], [0.1, 5.719, 14.252], [1.537, 0.94, 16.1], [0.034, 10.14, 15.696], [0.473, 0.955, 17.884], [7.499, 0.977, 19.298], [2.41, 4.52, 21.357], [2.46, 6.272, 23.312], [2.458, 2.775, 23.319], [9.077, 6.266, 21.844], [8.006, 2.405, 14.757], [6.232, 9.877, 19.704], [3.49, 6.257, 19.687], [9.073, 9.769, 21.848], [6.409, 1.012, 22.948], [8.638, 4.293, 17.727], [5.266, 6.266, 23.367], [3.827, 6.269, 21.839], [8.784, 6.161, 19.55], [-0.311, 4.517, 21.559], [5.403, 8.369, 17.877], [8.78, 9.973, 19.648], [1.165, 4.52, 22.946], [3.823, 9.77, 21.846], [5.262, 9.765, 23.374], [2.41, 1.026, 21.364], [3.726, 4.146, 14.937], [5.107, 9.933, 12.174], [4.065, 7.957, 11.49], [3.613, 4.4, 17.709], [0.787, 4.333, 17.6], [8.428, 8.558, 16.169], [7.758, 7.523, 14.152], [0.364, 8.756, 12.509], [4.853, 4.622, 13.085], [3.303, 10.804, 13.526], [9.496, 5.915, 15.847], [8.965, 4.659, 11.525], [2.809, 9.96, 15.497], [2.0, 5.613, 14.661], [10.519, 7.921, 17.568], [7.677, 8.128, 18.889], [2.856, 3.315, 11.676], [2.635, 8.52, 13.113], [2.818, 7.684, 15.259], [2.547, 2.08, 14.768]]}, "notes_on_the_results": {"known_limit": "Where our DFT code holds a lanthanide's 4f shell in the core, it uses pslibrary's PAW files with an added f projector. That projector was set by agreement with VASP, so a repeat in VASP isn't wholly independent. "}, "run_times": ["melt and quench of 2 cells with the learned potential PET-MAD, 64 runs (164 atoms): 2,916 to 4,838 s each on 4 vCPUs (AMD EPYC, Intel Xeon).", "r²SCAN relaxation in our DFT code, 128 runs (164 atoms): 154 to 1,115 s each on 16 vCPUs (AMD EPYC, Intel Xeon).", "HSE06 single point in our DFT code, 4 runs (164 atoms): 474 to 1,267 s each on 16 vCPUs (AMD EPYC, Intel Xeon)."]}